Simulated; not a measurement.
{"formula": "YMgRh2", "space_group": "Fm-3m", "property": "orbital make-up of the electronic states", "method": {"name": "r²SCAN, with Löwdin's projections of the states", "program": "our DFT code", "known_error": "In our tests on 61 crystals, our DFT code and VASP agreed within 0.05 eV on a centre and 1 point on a share nine times in ten, but another choice of orbitals often changes a share by 10 to 60% of itself, and typically moves a centre by 0.1 eV, or by 0.3 for an early metal's d and 0.7 for a metal's p."}, "notes": ["Our DFT code projects the states on free atoms' orbitals, made orthogonal by Löwdin's method, and our own script averages over energy, so counts and shares are approximate.", "A shell's centre is the mean energy of the middle 80% of its filled states, over all its element's atoms, and its marks are the means around their 10% and 90% points. Its count includes its share of the bonds, so a formally empty shell has one too.", "Energies are from the Fermi level, and states are counted down to −12 eV, or −17 for Y 4d. A shell may have gaps between its marks, so its centre is a mean and needn't be a level. Weight in a distant band can pull a mark far out, and the centre too.", "Densities of states are of both spins, and are converged to about 5%, except beside narrow peaks and in dips. Those at the Fermi level are averaged over about 0.1 eV, so beside a steep edge they take in its tail.", "The rest of the states lies in shells that aren't named, such as most elements' outer s, or in no orbital, as between the atoms. Most metals' empty p shells aren't projected on, so their neighbours' counts and shares take in part of that weight.", "The d shell of Y is wide enough to take in part of the neighbours' states, so its weight in the filled states and at the Fermi level can be too high."], "structure": {"cell": {"a": 6.529}, "sites": [["Y", "4a", 0, 0, 0], ["Mg", "4b", 0.5, 0.5, 0.5], ["Rh", "8c", 0.25, 0.25, 0.25]], "relaxed_in": "r²SCAN", "starting_structure": "a calculated one from the Alexandria database"}, "values": {"filled_shells": {"Y 4d": {"electrons_per_atom": 2.2, "centre_eV": -2.53, "lower_mark_eV": -3.9, "upper_mark_eV": -0.8}, "Rh 4d": {"electrons_per_atom": 8.6, "centre_eV": -2.02, "lower_mark_eV": -3.3, "upper_mark_eV": -1.0}}, "states_at_the_fermi_level_per_eV_per_atom": 0.43, "mean_states_per_eV_per_atom_in_ranges_from_the_fermi_level": {"−1.5 to 0 eV": 1.1, "−0.3 to 0 eV": 0.5, "0 to 0.3 eV": 0.34, "0 to 1.5 eV": 0.4}, "shares_at_the_fermi_level_percent": {"Rh 4d": 47, "Y 4d": 20, "the rest": 33}, "states_at_the_fermi_level_per_eV_per_atom_of_its_element": {"Y 4d": 0.35, "Rh 4d": 0.4}}, "ground_state": {"method": "r²SCAN", "program": "our DFT code", "energy_above_hull_meV_per_atom": 0, "magnetic_order": "none"}, "notes_on_the_results": {"notes": ["Within 1.5 eV of the Fermi level the density of states, per eV and atom and averaged over about 0.1 eV, is highest (2.66) at −1.45 eV. It stays above half of that from −2.53 to −1.02 eV, which reaches beyond those 1.5 eV. Within 1.5 eV of the Fermi level it is lowest (0.18) at +0.75 eV."]}, "run_times": {"this_property": ["Our DFT code, r²SCAN single point with density of states (4 atoms, 10×10×10 k-mesh, 17×17×17 k-mesh for the density of states): 10 s on 4 vCPUs (AMD EPYC)."]}}